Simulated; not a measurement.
{"material": "A free film of wurtzite (P6₃mc) ZnO with (11-20) faces, 11 layers of cations thick, at its crystal's own lattice, bare", "series": ["A free film of wurtzite (P6₃mc) ZnO with (11-20) faces, at its crystal's own lattice, bare. What changes is the thickness.", "A free film of a compound in the phase wurtzite (P6₃mc) with (11-20) faces, 11 layers of cations thick, at its crystal's own lattice, bare. What changes is the compound."], "method": "Plane-wave PAW DFT in VASP 6.6.1, with static nuclei and a 600 eV cutoff, on a neutral periodic film of Zn22O22 with 14 Å of vacuum and a dipole correction. It was cut from the crystal's r²SCAN+rVV10 structure (indexed on a cell of 3.231, 3.231 and 5.200 Å at 90.0°, 90.0° and 120.0°), with a face of 5.200 × 5.596 Å at 90.0°. Energies are on a 2×3 k-mesh that is shifted off Γ. Levels are on a 4×4 one with Γ, which can miss a band's edge, and so are HSE06's energies, as differences from r²SCAN+rVV10's. One-shot HSE06 is HSE06's energy and levels on r²SCAN+rVV10's orbitals, without self-consistency. There is no vibrational energy, substrate or electrode. The learned potential PET-MAD, with an electrostatic term of ours, relaxed 159 arrangements of a face on 1 cut between the layers of cations, with the inside held, and then 14 whole films. With its steps, r²SCAN+rVV10 relaxed 1 structure. No larger cell was searched, and no other phase unless the film fell into it. Every atom was free, with no symmetry. The other functionals' values are single points on that structure and on its crystal's. By our own marks, a film keeps its phase if at most a twentieth of its middle layers' bonds break, as few are new, and as vectors they lie within 0.28 Å of the crystal's on average. A bond that moves by over 1.2 Å counts as broken.", "known_errors": ["r²SCAN+rVV10's bare surface energies, as means over Wulff shapes, against 17 measured on oxides, nearly all by calorimetry on powders: 28% off on average (our mark is 25%), and 7 are too large in size; the changes between them are 79% off (mark 50%), and 37 of 49 go the right way. This missed our marks. The measurements disagree too: monoclinic ZrO2 has 3.45 J/m² by its heat of solution (Radha et al., 2009), and 1.93 by that of adsorbing water (Drazin and Castro, 2015).", "r²SCAN+rVV10's shifts of the outer atoms, against 18 from diffraction on TiO2, Al2O3, MgO and ZnO: 64% off on average (our mark is 40%), and 12 are too large in size; 16 of 18 have the right sign. This missed our marks.", "The crystals' ionisation energies in HSE06, one-shot or self-consistent, against 9 from photoemission on oxides and GaN: 7% off on average (our mark is 10%), and 3 are too large in size; the changes between them are 71% off (mark 50%), and 24 of 27 go the right way. This missed our marks.", "A search with twice the effort, from another seed, found a lower form, by over 0.02 J/m², in 0 of 40 bare films that keep their phase. The largest gain was 0.00 J/m², or 0% of their mean surface energy.", "The records give the forms so found, but a film with no such start may have missed as much.", "In PBEsol, Quantum ESPRESSO's energies for each area differ from VASP's by 1.1% on average, in 82 of our bare films.", "On average over the 27 of our bare ZnO films that had both, one-shot HSE06 differs from self-consistent HSE06 by 0.4% in the energy for each area, +0.32 eV (+5.0%) in the ionisation energy and +0.09 eV (+3.4%) in the gap."], "thickness_at_the_crystal's_density_nm": 1.78, "r²SCAN+rVV10_phase": "Of the 40 bonds that its middle has as cut, it has broken 0, and it has made 0 new. As vectors they lie 0.01 Å from the crystal's. The coordination there is 4.0. So it keeps its phase.", "energies": {"about": "The film's energy over that of its crystal, for the area of its two faces, so it's their mean.", "surface_energy_J_per_m2": {"r²SCAN+rVV10": 1.35, "r²SCAN": 1.165, "PBEsol": 1.046, "LDA": 1.219, "one-shot HSE06": 1.04, "spread_as_percent_of_the_main_value": 23}, "the_compound's_usual_phase": "wurtzite (P6₃mc)", "the_film's_energy_over_that_phase's_crystal_meV_per_cation": {"r²SCAN+rVV10": 222.9, "r²SCAN": 192.4, "PBEsol": 172.8, "LDA": 201.2, "one-shot HSE06": 171.7}}, "r²SCAN+rVV10_stress": {"about": "The film's stress beyond its crystal's, as the mean of its two faces. It's positive where a face would shrink, and x is along the cell's first axis.", "surface_stress_N_per_m": {"xx": -0.58, "yy": -0.08, "xy": 0.0}}, "r²SCAN+rVV10_polarisation": {"cations'_mean_shift_against_the_anions_along_x_y_and_the_normal_A": {"in_the_crystal": [0.624, 0.0, 0.0], "in_the_film's_middle": [0.624, 0.0, 0.0]}, "about_that_shift": "The film's is the crystal's, plus the mean change in each middle cation's offset from the centre of the 5 anions that are its nearest in the unstrained crystal.", "that_shift_in_the_middle_along_the_crystal's_as_percent_of_it": 100}, "levels_eV": {"the_top's_vacuum_over_the_bottom's": {"r²SCAN+rVV10": 0.0, "r²SCAN": 0.0, "PBEsol": 0.0, "LDA": 0.0}, "about_the_edges": "Against the vacuum beside each face. The film's own edges are its last filled and first empty levels, wherever in the film they lie. The crystal's edges are those of the bulk, placed by the mean potential at the middle layers' cations, so they leave out surface states and confinement.", "the_film's_own_edges": {"r²SCAN+rVV10": {"top": {"ionisation_energy": 6.25, "electron_affinity": 4.84}, "bottom": {"ionisation_energy": 6.25, "electron_affinity": 4.84}, "gap": 1.41}, "one-shot HSE06": {"top": {"ionisation_energy": 7.3, "electron_affinity": 4.56}, "bottom": {"ionisation_energy": 7.3, "electron_affinity": 4.56}, "gap": 2.75}}, "the_crystal's_edges": {"r²SCAN+rVV10": {"top": {"ionisation_energy": 6.26, "electron_affinity": 5.07}, "bottom": {"ionisation_energy": 6.26, "electron_affinity": 5.07}, "gap": 1.19}, "one-shot HSE06": {"top": {"ionisation_energy": 7.32, "electron_affinity": 4.74}, "bottom": {"ionisation_energy": 7.32, "electron_affinity": 4.74}, "gap": 2.58}}}, "r²SCAN+rVV10_structure": {"about": "Coordinations are Hoppe's effective ones, with their weighted bond lengths. An anion's charge is Bader's, with its hydrogens'. A face's anions are those down to 1.2 Å under its outer layer of cations.", "space_group_within_0.05_A": "Pmc2_1", "its_cut_leaves_two_like_faces": true, "the_crystal": {"coordination": 4.0, "bond_A": 1.969, "bader_charge_e": 1.27, "anions": ["2 O on 4 cations at 1.97 Å, -1.27 e"]}, "layers_of_cations_from_the_top": {"coordination": [3.0, 4.0, 4.0, 4.0, 4.0, 4.0, 4.0, 4.0, 4.0, 4.0, 3.0], "bond_A": [1.89, 1.967, 1.972, 1.97, 1.969, 1.97, 1.969, 1.97, 1.972, 1.967, 1.89], "bader_charge_e": [1.22, 1.26, 1.26, 1.27, 1.27, 1.27, 1.27, 1.27, 1.26, 1.26, 1.22]}, "spacings_between_them_A": [1.339, 1.687, 1.588, 1.627, 1.613, 1.613, 1.627, 1.588, 1.687, 1.34], "their_changes_from_the_crystal's_percent": [-17.1, 4.4, -1.7, 0.7, -0.1, -0.1, 0.7, -1.7, 4.5, -17.1], "each_face's_anions_and_any_foreign_ones_inside": {"top": ["2 O on 3 cations at 1.89 Å, -1.21 e"], "bottom": ["2 O on 3 cations at 1.89 Å, -1.21 e"]}, "cell_A": [[5.2, 0.0, 0.0], [0.0, 5.596, 0.0], [0.0, 0.0, 30.2]], "fractional_positions": {"O": "0.3786 0.3247 0.7681; 0.8786 0.6732 0.7681; 0.3790 0.8279 0.7141; 0.8790 0.1703 0.7141; 0.3801 0.3295 0.6611; 0.8801 0.6692 0.6611; 0.3785 0.8320 0.6069; 0.8785 0.1671 0.6069; 0.3789 0.3322 0.5536; 0.8789 0.6673 0.5536; 0.3785 0.8328 0.5000; 0.8785 0.1672 0.5000; 0.3789 0.3327 0.4464; 0.8789 0.6678 0.4464; 0.3784 0.8329 0.3931; 0.8784 0.1681 0.3931; 0.3798 0.3308 0.3390; 0.8798 0.6706 0.3389; 0.3785 0.8298 0.2859; 0.8786 0.1722 0.2859; 0.3780 0.3269 0.2319; 0.8781 0.6754 0.2319", "Zn": "0.0271 0.3708 0.7601; 0.5270 0.6271 0.7601; 0.9994 0.8390 0.7157; 0.4994 0.1592 0.7157; 0.9998 0.3353 0.6599; 0.4998 0.6634 0.6599; 0.9983 0.8335 0.6073; 0.4983 0.1655 0.6073; 0.9989 0.3339 0.5534; 0.4989 0.6656 0.5534; 0.9986 0.8339 0.5000; 0.4985 0.1661 0.5000; 0.9989 0.3344 0.4466; 0.4989 0.6661 0.4466; 0.9982 0.8345 0.3927; 0.4982 0.1665 0.3927; 0.4996 0.6648 0.3401; 0.9996 0.3366 0.3401; 0.9990 0.8409 0.2843; 0.4990 0.1611 0.2843; 0.5264 0.6293 0.2399; 0.0264 0.3730 0.2399"}}, "run_times": ["a crystal's r²SCAN+rVV10 relaxation in VASP, with steps from PET-MAD (4 atoms): 283 s on 8 vCPUs (AMD EPYC).", "a search of the faces with the learned potential PET-MAD, 2 runs (44 atoms): 91 to 207 s each on 16 vCPUs (Intel Xeon).", "a film's r²SCAN+rVV10 relaxation in VASP, with steps from PET-MAD (44 atoms): 731 s on 16 vCPUs (AMD EPYC).", "a film's single points in VASP, in r²SCAN+rVV10, r²SCAN, PBEsol and the LDA, with Bader's charges by critic2 (44 atoms): 1,531 s on 16 vCPUs (AMD EPYC).", "a film's one-shot HSE06 single point in VASP, after one in r²SCAN+rVV10 (44 atoms): 1,688 s on 32 vCPUs (AMD EPYC).", "a crystal's single points in VASP, in r²SCAN+rVV10, r²SCAN, PBEsol and the LDA, with Bader's charges by critic2, 2 runs (4 atoms): 226 to 258 s each on 8 vCPUs (AMD EPYC, Intel Xeon).", "a crystal's one-shot HSE06 single point in VASP, after one in r²SCAN+rVV10, 2 runs (4 atoms): 329 to 370 s each on 8 vCPUs (AMD EPYC, Intel Xeon)."]}